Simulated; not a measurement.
{"formula": "KMgHBr2", "space_group": "P4/mmm", "property": "spin–orbit splittings at the band edges", "method": {"name": "r²SCAN with spin–orbit coupling", "program": "dft", "known_error": "In our tests on 11 semiconductors with no atom heavier than tellurium, r²SCAN's split-off energies were typically 5% under the measured ones (in Carrier and Wei, arXiv:cond-mat/0403409), while its gaps are usually too narrow, and its spin splittings have had only one test against measurement (Sakano et al., arXiv:1205.3005)."}, "notes": ["The bands, and so the gap, were made self-consistent with spin–orbit coupling, with no atom moved.", "The crystal has an inversion, which with time reversal keeps every level twofold, so no band's spins are split.", "The remaining notes are on the crystal's structure and ground state.", "The gap in r²SCAN is typically 20 to 30% too narrow, by our tests."], "values": {"r²SCAN_gap_without_the_coupling_eV": 3.54, "r²SCAN_gap_with_the_coupling_eV": 3.53, "valence_top_at": "M", "conduction_bottom_at": "Z", "valence_spin_splitting_meV": 0, "valence_spin_splitting_coefficient_α_eV_Å": 0, "conduction_spin_splitting_meV": 0, "conduction_spin_splitting_coefficient_α_eV_Å": 0}, "structure": {"cell": {"a": 5.502, "c": 3.844}, "sites": [["K", "1a", 0, 0, 0], ["Mg", "1d", 0.5, 0.5, 0.5], ["H", "1c", 0.5, 0.5, 0], ["Br", "2e", 0, 0.5, 0.5]], "relaxed_in": "r²SCAN", "starting_structure": "a calculated one from the Alexandria database"}, "ground_state": {"method": "r²SCAN", "program": "dft", "energy_above_hull_meV_per_atom": 61, "magnetic_order": "none"}, "notes_on_the_results": {"notes": ["Without the coupling, neither edge is a threefold level that lies clear of the other bands, so no split-off energy is given."]}, "run_times": {"this_property": ["r²SCAN+SOC single point with band energies (5 atoms, 72 k-points, with a search for the band edges over many further k-points): 6 s on 16 vCPUs (Intel Xeon)."]}}